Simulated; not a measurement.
{"formula": "Rb2InBr5", "space_group": "I4mm", "property": "Bader charges", "method": {"name": "r²SCAN+rVV10, with Bader's analysis of the density", "program": "our DFT code", "known_error": "In our tests on over 100 crystals, our DFT code's and VASP's mean charges of an element differed by 0.01 e in the median, and by about 0.3 e at most, in perchlorates, where our DFT code's match a calculation with all the electrons."}, "notes": ["Sites are numbered by element in the order of the structure's list, and are given only where an element's atoms differ by 0.05 e or more.", "A Bader charge is not an oxidation state: in a salt it's usually smaller, and in an alloy it also counts how the atoms share the space.", "Our own script averages the atoms' charges, and gives any maximum of the density on a bond between two like atoms of a non-metal or metalloid to those atoms.", "The remaining notes are on the crystal's structure and ground state.", "The gap of a halide in r²SCAN+rVV10 is typically 25 to 35% too narrow, by our tests."], "values": {"mean_charges_e": {"Rb": 0.88, "In": 1.46, "Br": -0.64}, "charges_of_unlike_sites_e": {"Br1": -0.6, "Br2": -0.66}, "mean_basin_volumes_Å3": {"Rb": 30.6, "In": 17.0, "Br": 40.6}}, "structure": {"cell": {"a": 7.907, "c": 9.653}, "sites": [["Rb", "4b", 0, 0.5, 0], ["In", "2a", 0, 0, 0.2066], ["Br", "2a", 0, 0, 0.9462], ["Br", "8c", 0.2313, 0.2313, 0.2581]], "relaxed_in": "r²SCAN+rVV10", "starting_structure": "a calculated one from the Alexandria database"}, "ground_state": {"method": "r²SCAN+rVV10", "program": "our DFT code", "energy_above_hull_meV_per_atom": 49, "magnetic_order": "none"}, "notes_on_the_results": {"notes": ["The basins leave out 7% of the cell, where the density is under 0.001 electrons per bohr³."]}, "run_times": {"this_property": ["Our DFT code, r²SCAN+rVV10 single point with Bader charges (8 atoms, 5×5×5 k-mesh): 31 s on 4 vCPUs (Intel Xeon)."]}}